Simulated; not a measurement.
{"material": "amorphous SiO₂/largely crystalline HfO₂ with an oxide layer of 75% Pb and 25% Th", "family": "dipole layers between amorphous silica and largely crystalline hafnia", "design": {"dopant": "Pb", "codopant": "Th", "share": 25}, "added_cations_1e14_per_cm2": {"Pb": 5.44, "Th": 1.81}, "method": "Learned potentials made this structure. NEP89 quenched the two films, and PET-MAD relaxed them, and then, with every mass set to 25 u, melted the middle of the stack at 5000 K, held it at 3200 K for 4.5 ps, cooled it to 1400 K in 9 ps and then to 100 K, and relaxed it. r²SCAN at 500 eV (PAW, Γ point, dipole correction) then relaxed it for up to 12 steps, towards 0.12 eV/Å. Atoms tagged 0 stayed where the potentials put them, and those tagged 2 moved as one body. The undoped stacks' and crystalline oxides' values were calculated beforehand in the DFT code, with the same PAW files. A threshold shift is the vacuum step of a blank, which is the same stack with a layer of HfO₂, less this stack's.", "check_against_measurements": "This method missed its check: for six elements, differences between mean shifts were 0.32 V off, where 0.25 was allowed and predicting no change gives 0.44. That supports a large change's direction, and not its size. The other quantities are unchecked. No measured shift was compared for Pb. No measured shift was compared for Th.", "limits": "There is no silicon channel, gate metal or fixed charge, and the layer was put at the interface by hand. The potentials have no explicit long-range electrostatics. PET-MAD's energies favour large dipoles more than r²SCAN's do, so it probably exaggerates differences between layers. The slab's free faces can set its gap. The melt's height is fixed by an assumed volume for each oxide, which the added thickness mostly repeats.", "note": "This is one small glass. Its step scatters from glass to glass by 0.6 to 1.2 V, depending on the layer, so only the mean of many is a prediction. A state's shares are as the DFT code divides it among the atoms, and another division would give other shares.", "zero_of_the_shifts": "The blank only adds HfO₂ to HfO₂, which should shift nothing, yet its vacuum step lies 0.26 ± 0.05 V from that of the stack with no layer, for an unknown cause. So the zero of these shifts is unsure by about that much, and those from the blank were mostly more negative than the measured ones.", "threshold_shift_of_all_cells_V": {"mean": -0.705, "standard_error": 0.078, "cells": 128, "mean_from_the_stack_with_no_layer": -0.44}, "r2SCAN": {"vacuum_step_hafnia_less_silica_eV": -1.146, "slab_gap_eV": 4.063, "highest_filled_state_shares": {"O": 0.89, "Si": 0.0, "Hf": 0.02, "Th": 0.02, "Pb": 0.08}, "lowest_empty_state_shares": {"O": 0.4, "Si": 0.0, "Hf": 0.6, "Th": 0.0, "Pb": 0.0}, "threshold_shift_V": -0.25, "largest_force_left_eV_per_angstrom": 0.098, "dopants": {"Pb": {"effective_coordination_number": 3.42, "oxygen_bond_angstrom": 2.36, "share_of_its_oxygens_on_Si": 0.42, "share_of_its_oxygens_on_Hf": 0.68}, "Th": {"effective_coordination_number": 5.62, "oxygen_bond_angstrom": 2.321, "share_of_its_oxygens_on_Si": 0.36, "share_of_its_oxygens_on_Hf": 0.55}}, "Si_O_Si_bridges": 43, "oxygens_on_one_Si": 10, "O_O_bonds": 0}, "structure_from_the_learned_potentials": {"cell_angstrom": [10.5, 10.5, 30.0], "elements": "O O Si O Si O O O O O Si Si O O O O O O O Si O O Si O O O O O Si O O O O Si O Si O Si O O Si O O O Si O O O Si O Si Si Si Si Si O O O O O O O O O Si Si Si Si O Si O Si O O O Hf O O O O O O O Hf Hf O O O O O Hf Hf O O O O O O Hf Hf O O Hf O Hf O O Hf Hf O Hf Hf O O Hf O Hf O O Hf O O O O O O Hf O Hf O O Hf O O O Hf O Hf Hf O O Hf Hf O O Th Pb O Pb O O Pb O Th Pb O Pb O O O Pb O", "tags": "111011001000011111000100110010101011101010011011010000000011000001111111212212121112222111212211112111111221122112221222212122221122111211222112111111111111111111", "positions_angstrom": [[7.991, 2.847, 14.9], [10.345, 3.694, 9.451], [2.208, 0.462, 9.708], [2.556, 7.418, 8.92], [0.255, 2.746, 10.717], [0.129, 0.748, 13.804], [2.048, 0.667, 8.093], [3.734, 3.728, 6.159], [1.318, 9.646, 10.024], [0.396, 8.59, 7.875], [4.088, 7.032, 8.57], [5.14, 9.681, 7.04], [4.251, 5.845, 7.482], [2.681, 9.881, 12.858], [5.294, 0.035, 12.495], [7.7, 4.381, 12.759], [0.252, 7.465, 10.274], [0.994, 6.335, 12.612], [7.866, 5.01, 7.77], [4.957, 4.532, 6.844], [5.914, 10.472, 8.242], [8.309, 10.44, 9.411], [1.022, 4.642, 8.733], [4.654, 8.32, 7.78], [6.839, 1.462, 10.857], [6.505, 8.821, 10.398], [7.579, 8.41, 8.071], [7.849, 2.363, 8.51], [2.438, 3.454, 16.106], [9.134, 9.117, 5.998], [0.584, 3.496, 12.073], [1.551, 3.405, 7.821], [7.211, 4.343, 10.149], [1.189, 8.236, 9.223], [6.764, 6.541, 11.67], [0.388, 6.095, 11.162], [5.271, 6.443, 16.003], [7.139, 3.821, 8.59], [3.43, 5.552, 14.123], [9.204, 5.132, 5.627], [4.572, 5.221, 15.223], [6.347, 9.361, 5.965], [3.873, 10.435, 6.367], [1.518, 5.314, 10.131], [5.688, 7.542, 10.973], [7.524, 7.031, 5.884], [6.049, 2.353, 13.164], [1.55, 1.761, 10.402], [2.306, 0.413, 6.509], [3.627, 0.067, 10.433], [7.704, 5.474, 6.222], [7.001, 9.549, 9.065], [0.225, 5.644, 6.015], [2.143, 3.384, 6.279], [7.676, 8.526, 6.446], [5.615, 3.677, 8.061], [6.231, 4.824, 5.815], [2.024, 1.841, 5.776], [4.989, 6.638, 9.827], [9.448, 1.731, 10.779], [0.423, 7.21, 5.559], [0.58, 5.734, 7.609], [1.295, 9.807, 5.844], [1.266, 4.502, 5.45], [0.193, 8.676, 6.284], [6.929, 3.503, 13.88], [7.766, 5.238, 11.396], [8.114, 1.478, 9.864], [9.3, 5.67, 11.172], [6.567, 1.018, 12.413], [7.923, 0.469, 13.121], [3.956, 9.816, 11.908], [9.107, 6.966, 22.715], [2.883, 7.552, 16.232], [7.357, 9.719, 24.489], [5.61, 8.43, 24.109], [0.286, 6.794, 17.154], [2.112, 4.446, 22.525], [3.747, 0.157, 20.784], [3.861, 2.036, 24.547], [2.429, 2.386, 17.364], [10.268, 1.76, 16.553], [1.205, 4.519, 15.912], [9.114, 3.188, 24.113], [0.359, 0.602, 23.014], [5.615, 4.438, 22.528], [0.363, 2.037, 24.542], [3.795, 4.396, 16.434], [9.78, 3.216, 19.04], [1.93, 0.182, 18.733], [9.108, 8.431, 24.107], [9.15, 9.651, 20.351], [3.854, 9.721, 24.483], [7.358, 7.279, 24.535], [1.768, 2.509, 19.892], [0.393, 5.394, 20.806], [7.424, 8.506, 20.425], [7.252, 3.27, 20.16], [7.359, 5.847, 23.009], [0.38, 1.643, 18.466], [7.374, 0.444, 20.827], [3.893, 5.592, 20.896], [5.724, 9.815, 20.324], [0.338, 0.36, 20.903], [0.45, 6.89, 19.203], [3.856, 7.281, 24.535], [3.859, 4.476, 24.481], [1.864, 9.553, 20.445], [3.472, 1.536, 19.028], [0.355, 9.722, 24.479], [3.858, 5.85, 23.009], [9.432, 8.361, 16.576], [7.338, 5.738, 20.915], [7.363, 2.034, 24.55], [3.86, 0.602, 23.021], [0.361, 4.477, 24.476], [7.275, 7.121, 18.996], [5.613, 9.689, 22.53], [2.11, 6.969, 22.711], [5.614, 3.185, 24.115], [2.112, 1.717, 22.727], [9.273, 0.476, 18.811], [5.609, 6.963, 22.719], [0.246, 8.293, 20.75], [2.107, 9.692, 22.525], [9.111, 4.442, 22.525], [2.112, 3.188, 24.111], [5.612, 1.714, 22.734], [9.128, 1.15, 15.031], [5.867, 5.621, 18.739], [9.11, 1.717, 22.729], [7.361, 0.6, 23.022], [4.187, 3.25, 19.816], [2.022, 5.424, 18.769], [5.836, 4.421, 14.609], [2.108, 8.433, 24.104], [5.291, 8.236, 19.135], [5.658, 4.529, 20.398], [0.358, 5.852, 23.003], [7.364, 4.475, 24.483], [9.103, 9.692, 22.528], [8.952, 4.413, 20.387], [2.288, 4.35, 20.387], [0.36, 7.281, 24.531], [7.442, 7.741, 17.125], [1.38, 6.778, 14.885], [2.078, 0.121, 14.923], [4.468, 8.233, 11.787], [6.853, 7.676, 14.946], [5.322, 0.677, 18.823], [0.488, 8.806, 15.285], [9.476, 4.838, 16.621], [2.633, 2.647, 14.712], [3.844, 6.784, 17.995], [2.778, 3.644, 12.704], [2.246, 7.98, 19.246], [9.893, 9.965, 12.196], [8.463, 10.007, 15.84], [9.053, 6.85, 15.215], [8.974, 5.831, 18.962], [7.422, 1.792, 18.452], [9.437, 8.367, 18.671]]}, "structure_after_r2SCAN": {"cell_angstrom": [10.5, 10.5, 30.0], "elements": "O O Si O Si O O O O O Si Si O O O O O O O Si O O Si O O O O O Si O O O O Si O Si O Si O O Si O O O Si O O O Si O Si Si Si Si Si O O O O O O O O O Si Si Si Si O Si O Si O O O Hf O O O O O O O Hf Hf O O O O O Hf Hf O O O O O O Hf Hf O O Hf O Hf O O Hf Hf O Hf Hf O O Hf O Hf O O Hf O O O O O O Hf O Hf O O Hf O O O Hf O Hf Hf O O Hf Hf O O Th Pb O Pb O O Pb O Th Pb O Pb O O O Pb O", "tags": "111011001000011111000100110010101011101010011011010000000011000001111111212212121112222111212211112111111221122112221222212122221122111211222112111111111111111111", "positions_angstrom": [[7.803, 3.064, 14.9], [10.324, 3.729, 9.422], [2.165, 0.477, 9.717], [2.556, 7.418, 8.92], [0.194, 2.773, 10.704], [0.124, 0.999, 13.686], [2.048, 0.667, 8.093], [3.734, 3.728, 6.159], [1.333, 9.627, 10.039], [0.396, 8.59, 7.875], [4.088, 7.032, 8.57], [5.14, 9.681, 7.04], [4.251, 5.845, 7.482], [2.632, 9.932, 12.846], [5.253, 0.094, 12.512], [7.661, 4.419, 12.705], [0.194, 7.44, 10.186], [0.905, 6.418, 12.512], [7.866, 5.01, 7.77], [4.957, 4.532, 6.844], [5.914, 10.472, 8.242], [8.288, 10.451, 9.432], [1.022, 4.642, 8.733], [4.654, 8.32, 7.78], [6.763, 1.494, 10.825], [6.462, 8.838, 10.385], [7.579, 8.41, 8.071], [7.849, 2.363, 8.51], [2.294, 3.705, 15.855], [9.134, 9.117, 5.998], [0.561, 3.614, 12.004], [1.551, 3.405, 7.821], [7.139, 4.382, 10.129], [1.189, 8.236, 9.223], [6.721, 6.587, 11.679], [0.318, 6.084, 11.076], [5.077, 6.718, 15.785], [7.139, 3.821, 8.59], [3.339, 5.761, 13.89], [9.204, 5.132, 5.627], [4.445, 5.454, 15.028], [6.347, 9.361, 5.965], [3.873, 10.435, 6.367], [1.529, 5.326, 10.114], [5.641, 7.581, 10.979], [7.524, 7.031, 5.884], [5.924, 2.468, 13.103], [1.481, 1.773, 10.392], [2.306, 0.413, 6.509], [3.601, 0.131, 10.439], [7.704, 5.474, 6.222], [7.001, 9.549, 9.065], [0.225, 5.644, 6.015], [2.143, 3.384, 6.279], [7.676, 8.526, 6.446], [5.615, 3.677, 8.061], [6.231, 4.824, 5.815], [2.024, 1.841, 5.776], [4.958, 6.649, 9.847], [9.365, 1.838, 10.8], [0.423, 7.21, 5.559], [0.58, 5.734, 7.609], [1.295, 9.807, 5.844], [1.266, 4.502, 5.45], [0.193, 8.676, 6.284], [6.779, 3.643, 13.805], [7.704, 5.283, 11.355], [8.082, 1.486, 9.884], [9.234, 5.687, 11.1], [6.498, 1.119, 12.395], [7.857, 0.647, 13.126], [3.923, 9.88, 11.906], [8.827, 7.358, 22.41], [2.738, 8.005, 15.957], [7.078, 10.111, 24.184], [5.33, 8.822, 23.804], [0.117, 7.14, 16.816], [1.832, 4.838, 22.22], [3.489, 0.531, 20.499], [3.581, 2.428, 24.242], [2.255, 2.699, 17.135], [10.126, 2.138, 16.374], [1.069, 4.76, 15.611], [8.834, 3.58, 23.808], [0.079, 0.994, 22.709], [5.335, 4.83, 22.223], [0.083, 2.428, 24.237], [3.622, 4.67, 16.221], [9.594, 3.664, 18.767], [1.674, 0.54, 18.46], [8.828, 8.823, 23.802], [8.872, 10.042, 20.039], [3.575, 10.112, 24.178], [7.079, 7.671, 24.23], [1.534, 2.872, 19.655], [0.121, 5.811, 20.509], [7.18, 8.892, 20.094], [6.999, 3.674, 19.777], [7.079, 6.239, 22.704], [0.103, 1.993, 18.307], [7.091, 0.811, 20.58], [3.622, 5.994, 20.582], [5.474, 10.208, 20.04], [0.065, 0.768, 20.567], [0.192, 7.289, 18.904], [3.576, 7.673, 24.23], [3.579, 4.868, 24.176], [1.594, 9.924, 20.153], [3.225, 1.905, 18.778], [0.075, 10.114, 24.174], [3.578, 6.242, 22.704], [9.177, 8.564, 16.248], [7.056, 6.133, 20.613], [7.083, 2.426, 24.245], [3.58, 0.994, 22.716], [0.081, 4.869, 24.171], [6.974, 7.488, 18.702], [5.333, 10.081, 22.225], [1.83, 7.361, 22.406], [5.334, 3.577, 23.81], [1.832, 2.109, 22.422], [8.9, 0.946, 18.583], [5.329, 7.355, 22.414], [-0.029, 8.682, 20.466], [1.827, 10.084, 22.22], [8.832, 4.834, 22.22], [1.832, 3.58, 23.806], [5.332, 2.105, 22.428], [9.059, 1.447, 14.83], [5.576, 6.002, 18.455], [8.83, 2.109, 22.424], [7.081, 0.992, 22.717], [3.918, 3.641, 19.537], [1.759, 5.802, 18.47], [5.696, 4.625, 14.451], [1.828, 8.825, 23.799], [5.027, 8.617, 18.854], [5.395, 4.891, 20.104], [0.078, 6.244, 22.698], [7.084, 4.867, 24.178], [8.823, 10.084, 22.223], [8.687, 4.826, 20.07], [2.022, 4.738, 20.088], [0.08, 7.673, 24.226], [7.174, 8.192, 16.879], [1.346, 6.976, 14.657], [1.995, 0.341, 14.828], [4.426, 8.291, 11.786], [6.539, 8.001, 14.698], [5.094, 1.069, 18.541], [0.147, 8.934, 14.67], [9.298, 5.05, 16.342], [2.573, 2.832, 14.518], [3.591, 7.175, 17.77], [2.77, 3.798, 12.494], [1.994, 8.351, 18.976], [9.994, 9.75, 12.52], [8.456, 10.355, 15.717], [8.596, 7.023, 15.03], [8.705, 6.249, 18.642], [7.107, 2.21, 18.01], [9.298, 8.806, 18.318]]}, "run_times": ["melt and quench of 2 cells with the learned potential PET-MAD, 64 runs (162 atoms): 2,107 to 6,017 s each on 4 vCPUs (AMD EPYC, Intel Xeon).", "r²SCAN relaxation, 128 runs (162 atoms): 150 to 1,161 s each on 16 vCPUs (AMD EPYC, Intel Xeon).", "HSE06 single point, 4 runs (162 atoms): 513 to 1,019 s each on 16 vCPUs (AMD EPYC, Intel Xeon)."]}